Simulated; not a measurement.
{"defect": "interstitial O", "place": "0.7 Å into the Si from interface 1, the upper (001) face of Si under HfO₂", "stack": "HfO₂ on Si(001)", "series": ["interstitial O in a stack of HfO₂ on Si(001), by its depth at interface 1, the upper (001) face of Si under HfO₂"], "model": "The clean cell has 237 atoms and is 10.9 × 10.9 Å in the plane. It repeats 17 Å of Si and 14 Å of amorphous HfO₂, with no vacuum. The cell is a periodic stack of 17 Å of Si(001), at its own r²SCAN lattice in the plane, and 14 Å of amorphous HfO₂, of about 10.0 g/cm³. The channel's two faces have 24 Si–O and 4 Si–H bonds, and 2 Si–Si between their own atoms. The film has just enough oxygen to close every shell. The learned potentials NEP89 and PET-MAD melted the film and cooled it over about 160 ps, with restraints that kept the faces' chosen bonds, the layers and a small dipole, and kept it from crystallising. It was chosen from several such quenches for a clean gap and a weak field in the channel, in r²SCAN. r²SCAN made and undid 24 defects in it, to let it settle, and relaxed its atoms and its period. A real interface has many local structures, and this is only one model.", "method": "Plane-wave PAW DFT in our DFT code, with waves that fade out about a cutoff of 510 eV and end at 561, the one k-point (¼, ¼, ¼) and 0.01 eV of Gaussian smearing. The meta-GGA r²SCAN and the screened hybrid HSE06 each relaxed all the atoms, at a fixed lattice. The learned potential PET-MAD, which knows no charge, relaxed 78 starts near this site and proposed 16 forms. Rough neutral single points, and then the relaxed states' orbitals, suggested which charges could be stable with the Fermi level between about -1.6 and 2.7 eV on HSE06's scale below. No charge past ±4 was tried, nor past ±2 in a cell that differs from the clean one only by an O atom or an added H. r²SCAN relaxed the likeliest forms, and some that were built by rule, with the charge +1, 0, −1 or −2. In each charge that it held, it also relaxed any new form among the lowest two that another learned potential found from those forms and 32 or more distortions. That search had two rounds, whose starts and forms are counted together, repeats included. The second had more and other distortions, and handed up to twice as many forms to r²SCAN. A state had counted only by a dangling bond that the defect had made further out, so its charge and those beside it then had two more rounds of the search from distortions. In the end each charge's Gaussian was moved across the layers from the defect's centre, by its fitted dipole over that charge and by 4 Å at most. The dipole was fitted again there, and that correction is the one used unless it gave a lower energy. The forms were then ranked again. HSE06 relaxed the lowest of them and further starts, with the charge +1, 0, −1 or −2. Each charge's lowest state was then solved again, in every functional, with a free spin and a search for lower electronic states. A charge counts only if it stays at the defect. Its periodic images are removed by this study's own solution of Komsa and Pasquarello's model, with a Gaussian charge and a fitted dipole between layers of calculated permittivity, lined up at the far atoms. As a check, HSE06 relaxed each state again in a cell of twice the area, without that search. A layer's band edges are calculated apart, in the same functional on a k-mesh, and lined up by the potential at its inner atoms. They are the bulk material's, and lack a thin layer's confinement, though a monolayer's are those of the lone sheet. A crystal's have r²SCAN's shift from spin–orbit coupling, which nothing else has, and a glass's lie in the tails of its bands. No energy has vibrations or temperature.", "known_errors": "Against 10 measured levels of dangling bonds at Si and SiC under SiO₂, HSE06 was 0.58 eV off on average (28% of the gap). That failed our check, as it did no better between like cases than predicting no change. On Si its +1/0 levels were on average 0.31 eV too low (28%), and its 0/−1 levels 0.13 eV too high (12%). On SiC those of a C adatom over a second-layer C, which may not be the measured centre, were 2.01 eV too high (62%). Against 46 measured levels of main-group defects in bulk crystals, placed in the middle of such stacks' channels, HSE06 gave a value for 43, and was 0.13 eV off on average (7% of the gap). That missed our marks, but beat predicting no change between like cases. Against 24 measured levels of transition metals placed likewise, HSE06 was 0.18 eV off on average (13% of the gap). That passed our check. Against 9 measured levels in insulators, which are less surely assigned, HSE06 gave a value for 7, and was 0.54 eV off on average (8% of the insulator's calculated gap), mostly too low. That missed our marks, but beat predicting no change between like cases. Against 36 measured valence offsets at insulators, HSE06 was 0.73 eV off on average (36% of their size), mostly too low. That missed our marks, but beat predicting no change between like cases. HSE06's isotropic hyperfine couplings were a median of 22% from 9 measured ones. That missed our marks, but beat predicting no change between like cases. This stack's HSE06 barrier for holes from Si into amorphous HfO₂, as a mean over its interfaces, is 0.20 eV (8%) under the median of 6 laboratories' measurements, which span 0.6 eV. This stack's HSE06 barrier for electrons from the valence edge of Si into amorphous HfO₂, as a mean over its interfaces, is 0.07 eV (2%) under one laboratory's measurement. A 4×4 k-mesh moved r²SCAN's formation energies of seven defects by up to 0.03 eV (about 1%) in a stack on Si that is 12 Å wide, and a Si vacancy's by 0.18 eV (about 5%) in one of 11 Å. The search for forms had one round unless the method says two, and it can miss a lower one, above all in a glass. After one round, a harder search put some charge over 0.1 eV lower in r²SCAN in 18 of 70 random defects, by 0.55 eV on average (19% of those formation energies) and up to 1.3. After two, a third round did so in 8 of 50 others, by 0.47 eV on average (23% of those formation energies) and up to 1.0. A state with fewer than two unpaired electrons had our DFT code's light search for lower electronic states, and its standard one lowered none of 180 such states. In 139 defects, VASP's r²SCAN levels on the same structures differed by 0.02 eV on average (0.8% of the first layer's HSE06 gap).", "notes": ["In charge 0 the atoms ended in different forms in HSE06 and r²SCAN, so part of their difference is one of structure.", "In HSE06's charge −1 and −2 the stack has rebonded well beyond the defect, and an atom over 5 Å away has moved by over 1 Å. Its energy and levels include that rearrangement.", "In HSE06's charge −1 the defect's rebonding has left Si89 short of a bond, about 5 Å away and 1.9 Å into the Si from interface 1, the upper (001) face of Si under HfO₂. In charge −1 an unpaired electron is centred there. A carrier on such an atom counts as staying at the defect, but the place given doesn't follow it there.", "In HSE06's charge 0 the added atom has displaced one of the stack's own, which leaves O109 as the interstitial. The place given is that one's, but the near atoms are centred on the added atom.", "In HSE06's charge −1 and −2 the atoms that have moved or rebonded reach nearly or right across the cell, so that form may need its own periodic images. ", "The defect may have further levels in its own layer's wider gap, since a charge whose orbital lies in the bands of Si can't be kept on it here.", "In charge −1 it lies 1.5 Å into the amorphous HfO₂ from interface 1, the upper (001) face of Si under HfO₂.", "In charge −2 it lies 1.7 Å into the amorphous HfO₂ from interface 1, the upper (001) face of Si under HfO₂.", "At a level outside the gap of Si, one of the two charges would in time give its carrier to those bands. It stays at the defect here, since this thin cell's gap is wider or its own atoms hold it."], "conventions": "Edges, levels and orbitals count from each functional's own valence edge of Si, where that layer comes nearest to the defect. A formation energy has the Fermi level there, and exchanges atoms with O₂ molecules. Atoms keep their numbers in the clean stack. The near atoms' places count from the defect's centre, with z across the layers. Each is at its periodic image nearest that, so a bond may cross the cell's edge. An IAO charge is an atom's charge in our DFT code's intrinsic atomic orbitals. A distortion includes any shift of whole layers against each other, which so small a cell can exaggerate.", "band_edges_eV": {"HSE06": {"Si": {"valence": 0.0, "conduction": 1.13}, "amorphous HfO₂": {"valence": -2.22, "conduction": 3.34}}, "HISS": {"Si": {"valence": 0.0, "conduction": 1.41}, "amorphous HfO₂": {"valence": -2.54, "conduction": 3.82}}, "TASK": {"Si": {"valence": 0.0, "conduction": 1.0}, "amorphous HfO₂": {"valence": -1.94, "conduction": 3.37}}, "r²SCAN": {"Si": {"valence": 0.0, "conduction": 0.76}, "amorphous HfO₂": {"valence": -1.71, "conduction": 2.74}}, "G₀W₀ from HSE06, in the bulk crystal, on HSE06's scale, with no like correction to the defect's levels": {"known_error": "G₀W₀'s edges aren't shown to be better than the hybrids'. It has no vertex terms or vibrations, its gap of Si is 1.41 eV, or 26% over the 1.12 measured at room temperature, and a start from r²SCAN made seven crystals' gaps 6 to 15% narrower.", "Si": {"valence": -0.55, "conduction": 0.86}}}, "lowest held charges as the Fermi level rises through the gap of Si": {"HSE06": ["0"], "HISS": ["0"], "TASK": ["0"], "r²SCAN": ["0"]}, "charge_transition_levels": [{"charges": "0/−1", "eV": {"HSE06": 2.43, "HISS": 2.79, "TASK": 2.2, "r²SCAN": 1.99}, "against Si": {"over the conduction edge": ["HSE06", "HISS", "TASK", "r²SCAN"]}, "in_HSE06": {"both_charges_can_be_the_lowest": false, "mass_weighted_distortion_angstrom_root_u": 19.5, "note": "The two charges differ in their bonds, so the distortion and any relaxation energy include that rebonding, which may have a barrier.", "from the edges of Si, eV": {"over_valence": 2.43, "under_conduction": -1.3}, "from the edges of amorphous HfO₂, eV": {"over_valence": 4.64, "under_conduction": 0.91}}}, {"charges": "0/−2", "eV": {"HSE06": 1.61, "TASK": 1.41, "r²SCAN": 1.28}, "against Si": {"over the conduction edge": ["HSE06", "HISS", "TASK", "r²SCAN"]}, "in_HSE06": {"both_charges_can_be_the_lowest": true, "mass_weighted_distortion_angstrom_root_u": 22.4, "note": "The two charges differ in their bonds, so the distortion and any relaxation energy include that rebonding, which may have a barrier.", "from the edges of Si, eV": {"over_valence": 1.61, "under_conduction": -0.48}, "from the edges of amorphous HfO₂, eV": {"over_valence": 3.83, "under_conduction": 1.73}}}, {"charges": "−1/−2", "eV": {"TASK": 0.62, "r²SCAN": 0.58}, "against Si": {"in the gap": ["HSE06", "HISS", "TASK", "r²SCAN"]}, "in_HSE06": {"both_charges_can_be_the_lowest": false, "mass_weighted_distortion_angstrom_root_u": 8.9, "that without the shift of the whole Si against the rest": 8.0, "note": "The two charges differ in their bonds, so the distortion and any relaxation energy include that rebonding, which may have a barrier.", "from the edges of Si, eV": {"under_conduction": 0.33}, "from the edges of amorphous HfO₂, eV": {"over_valence": 3.01, "under_conduction": 2.54}}}], "U = E(q+1) + E(q−1) − 2E(q), in eV, by q": {"−1": {"TASK": -1.58, "r²SCAN": -1.41}}, "charge_states": [{"charge": "0", "formation_energy_eV": {"HSE06": -4.0, "HISS": -4.33, "r²SCAN": -4.21}, "in_HSE06": {"net_spin_moment_mu_B": 0, "atoms": [{"atom": "O238", "bonds_angstrom": {"Si98": 1.628, "Hf141": 2.078, "Hf138": 2.372}, "bond_angles_degrees": [105.7, 111.3, 136.7], "iao_charge": -0.86}, {"atom": "Si89", "bonds_angstrom": {"O109": 1.65, "Si99": 2.334, "Si84": 2.349, "Si81": 2.351}, "bond_angles_degrees": [99.5, 100.2, 104.1, 112.5, 114.3, 126.0], "iao_charge": 0.5, "iao_charge_in_the_clean_stack": -0.16}, {"atom": "Si98", "bonds_angstrom": {"O109": 1.607, "O238": 1.628, "O105": 1.643, "Si90": 2.336}, "bond_angles_degrees": [100.2, 105.5, 106.3, 113.1, 114.6, 116.7], "iao_charge": 1.41, "iao_charge_in_the_clean_stack": 1.03}, {"atom": "O109", "bonds_angstrom": {"Si98": 1.607, "Si89": 1.65}, "bond_angles_degrees": [142.6], "iao_charge": -0.91, "iao_charge_in_the_clean_stack": -0.85}, {"atom": "Hf138", "bonds_angstrom": {"O177": 1.982, "O200": 2.056, "O144": 2.062, "O226": 2.175, "O214": 2.266, "O238": 2.372, "O189": 2.47}, "iao_charge": 1.52, "iao_charge_in_the_clean_stack": 1.54}, {"atom": "Hf141", "bonds_angstrom": {"O227": 1.97, "O189": 2.015, "O238": 2.078, "O164": 2.097, "O145": 2.155, "O108": 2.19}, "iao_charge": 1.55, "iao_charge_in_the_clean_stack": 1.53}], "new_bonds_angstrom": {"Si89–O109": 1.65, "Hf138–O238": 2.37, "Hf141–O238": 2.08}, "broken_bonds_angstrom": {"Si89–Si98": 3.09, "O109–Hf138": 4.47, "O109–Hf141": 3.61}, "largest_move_of_a_host_atom_angstrom": {"within 5 Å": 2.11, "beyond": 0.19}, "included_correction_for_periodic_images_eV": 0.0, "near_atoms_angstrom": {"O238": [0.0, 0.0, 0.0], "Si98": [0.35, 0.65, -1.45], "Hf141": [-1.68, -0.77, 0.95], "Hf138": [1.32, 0.96, 1.71], "O105": [1.31, 1.9, -0.99], "O109": [-1.06, 1.13, -2.06], "O226": [-1.17, 1.64], "O189": [-0.63, -0.25, 2.6], "O144": [-0.2, 2.33, 1.97], "O164": [-1.04, -2.76], "O227": [-2.98, 0.69, 1.24], "Si90": [1.25, -0.85, -3.0], "Hf224": [0.96, -3.05, 1.22], "O108": [-2.97, -1.71, -0.55], "O177": [3.26, 1.03, 1.31], "O112": [2.26, -3.08, -0.53], "Si101": [2.81, -2.14, -1.78], "O200": [1.39, 0.68, 3.75], "O145": [-3.1, -1.77, 2.23], "Si89": [-1.73, 2.1, -3.21], "O214": [2.11, 2.91, 2.58], "Si99": [-2.54, 3.84, -1.88], "Si81": [-3.03, 0.64, -4.51], "Si84": [-0.17, 3.3, -4.49]}}, "change of HSE06's formation energy in a cell of twice the area, eV": 0.14, "higher_forms_without_the_electronic_search": {"HSE06": [{"eV_higher": 0.11, "net_spin_moment_mu_B": 0, "new_bonds_angstrom": {"Si90–O238": 1.64, "Si101–O238": 1.61}, "broken_bonds_angstrom": {"Si90–Si101": 3.04}}], "r²SCAN": [{"eV_higher": 0.05, "net_spin_moment_mu_B": 0, "new_bonds_angstrom": {"Si89–O109": 1.65, "Hf138–O238": 2.36, "Hf141–O238": 2.08}, "broken_bonds_angstrom": {"Si89–Si98": 3.09, "O109–Hf138": 4.44, "O109–Hf141": 3.6}}, {"eV_higher": 0.16, "net_spin_moment_mu_B": 0, "new_bonds_angstrom": {"Si90–O238": 1.65, "Si101–O238": 1.62}, "broken_bonds_angstrom": {"Si90–Si101": 3.04}}, {"eV_higher": 0.82, "net_spin_moment_mu_B": 0, "new_bonds_angstrom": {"Hf154–O238": 2.42, "Hf224–O238": 2.13}, "broken_bonds_angstrom": {"Si95–Si101": 3.16, "O112–Hf154": 4.03, "O112–Hf224": 4.67}}, {"eV_higher": 1.25, "net_spin_moment_mu_B": 0, "new_bonds_angstrom": {"Si89–Si90": 2.43, "Si98–O238": 1.62, "Si101–O238": 1.62}, "broken_bonds_angstrom": {"Si89–Si98": 3.6, "Si90–Si101": 4.17}}, {"eV_higher": 2.01, "net_spin_moment_mu_B": 0, "new_bonds_angstrom": {"Si101–O238": 1.64, "Hf135–O191": 2.48, "Hf138–O238": 2.51, "Hf148–O221": 2.26, "Hf148–O226": 2.24, "O162–Hf205": 2.22, "Hf223–O237": 2.05, "Hf224–O238": 2.24}, "broken_bonds_angstrom": {"Si95–Si101": 3.48, "O105–Hf138": 3.08, "O109–Hf138": 3.65, "Hf135–O237": 3.88, "Hf148–O162": 3.61, "Hf148–O189": 3.02, "Hf166–O177": 3.38, "Hf205–O237": 3.68, "Hf220–O221": 3.09}}]}}, {"charge": "−1", "formation_energy_eV": {"HSE06": -1.57, "HISS": -1.54, "r²SCAN": -2.22}, "in_HSE06": {"net_spin_moment_mu_B": 1, "atoms": [{"atom": "O238", "bonds_angstrom": {"Si98": 1.663, "Hf138": 2.222, "Hf141": 2.311, "Hf224": 2.796}, "bond_angles_degrees": [84.2, 93.7, 100.0, 103.5, 113.3, 146.1], "iao_charge": -0.88}, {"atom": "Si89", "bonds_angstrom": {"Si84": 2.318, "Si99": 2.33, "Si81": 2.337}, "bond_angles_degrees": [98.5, 113.7, 122.2], "iao_charge": -0.04, "iao_charge_in_the_clean_stack": -0.16}, {"atom": "Si98", "bonds_angstrom": {"O109": 1.618, "O105": 1.658, "O238": 1.663, "Si90": 2.345}, "bond_angles_degrees": [95.5, 102.8, 105.5, 114.0, 116.5, 118.6], "iao_charge": 1.35, "iao_charge_in_the_clean_stack": 1.03}, {"atom": "O109", "bonds_angstrom": {"Si98": 1.618, "Hf141": 2.086}, "bond_angles_degrees": [104.0], "iao_charge": -0.88, "iao_charge_in_the_clean_stack": -0.85}, {"atom": "Hf138", "bonds_angstrom": {"O177": 1.969, "O144": 2.051, "O200": 2.109, "O226": 2.2, "O238": 2.222, "O214": 2.323, "O189": 2.33}, "iao_charge": 1.51, "iao_charge_in_the_clean_stack": 1.54}, {"atom": "Hf135", "bonds_angstrom": {"O193": 1.91, "O194": 2.049, "O234": 2.073, "O132": 2.159, "O229": 2.253, "O178": 2.493, "O191": 2.549}, "iao_charge": 1.55, "iao_charge_in_the_clean_stack": 1.6}, {"atom": "O237", "bonds_angstrom": {"Hf220": 2.006, "Hf206": 2.037, "Hf223": 2.063}, "bond_angles_degrees": [113.8, 117.5, 124.9], "iao_charge": -0.73, "iao_charge_in_the_clean_stack": -0.8}, {"atom": "Hf148", "bonds_angstrom": {"O140": 2.024, "O150": 2.057, "O188": 2.084, "O200": 2.157, "O229": 2.174, "O221": 2.42, "O226": 2.42, "O189": 2.819}, "iao_charge": 1.59, "iao_charge_in_the_clean_stack": 1.54}], "new_bonds_angstrom": {"Si98–O238": 1.66, "O128–Hf217": 2.68, "Hf135–O191": 2.55, "Hf138–O238": 2.22, "Hf141–O238": 2.31, "Hf148–O221": 2.42, "Hf148–O226": 2.42, "O162–Hf205": 2.26, "Hf223–O237": 2.06, "Hf224–O238": 2.8}, "broken_bonds_angstrom": {"Si89–Si98": 3.17, "O109–Hf138": 3.96, "Hf135–O237": 3.67, "Hf148–O162": 3.55, "Hf166–O177": 3.26, "Hf205–O237": 3.49, "Hf220–O221": 3.05}, "largest_move_of_a_host_atom_angstrom": {"within 5 Å": 1.15, "beyond": 1.24}, "hirshfeld_spins": {"Si89": 0.45}, "hyperfine_couplings_MHz": [{"atom": "Si89", "isotope": "Si-29", "isotropic": -285.6, "principal_values": [-409.8, -224.0, -223.0]}, {"atom": "O109", "isotope": "O-17", "isotropic": -51.4, "principal_values": [-67.7, -43.5, -43.0]}, {"atom": "Si75", "isotope": "Si-29", "isotropic": -45.4, "principal_values": [-56.6, -40.5, -39.1]}, {"atom": "Si99", "isotope": "Si-29", "isotropic": 13.3, "principal_values": [8.5, 15.5, 16.0]}], "localised_orbitals": [{"eV": 0.25, "spin": "up", "filling": 1.0, "share_on_the_near_atoms": 0.58, "largest_shares": {"Si89": 0.3, "Si75": 0.05, "Si84": 0.05}}], "included_correction_for_periodic_images_eV": -0.01, "near_atoms_angstrom": {"O238": [0.67, -0.37, 0.15], "Si98": [0.31, 0.46, -1.24], "O109": [-1.29, 0.43, -1.04], "Hf141": [-1.55, -0.68, 0.7], "O105": [1.11, 1.9], "O189": [-0.59, -0.07, 2.37], "Hf138": [1.44, 0.92, 1.78], "O164": [-0.94, -2.73, 0.95], "O144": [-0.01, 2.36], "O226": [1.91, -1.19, 2.2], "O227": [-3.01, 0.61, 1.23], "Si90": [1.18, -0.83, -2.99], "Hf224": [1.01, -2.89, 1.31], "O108": [-2.99, -1.79, -0.56], "O177": [3.29, 1.17, 1.17], "O112": [2.31, -2.99, -0.41], "Si101": [2.78, -2.12], "Si89": [-1.61, 2.02, -3.23], "O200": [1.41, 0.67, 3.88], "O150": [0.1, -2.84, 3.21], "O214": [2.23, 2.88, 2.74], "Hf148": [0.9, -1.36, 4.39], "Si99": [-2.46, 3.72, -1.87], "O140": [-0.71, -0.26, 4.97], "O132": [2.79, -3.54, 2.23], "Si81": [-2.99, 0.61, -4.47], "Si84": [-0.19, 3.31, -4.53], "O229": [2.92, -2.13, 4.5], "O188": [0.46, -2.83, 5.79], "O191": [3.87, 4.98, 2.35], "Hf135": [3.1, -4.36, 4.21], "O221": [1.55, -0.8, 6.65], "O178": [5.14, -3.17, 3.39], "O193": [1.61, -5.51, 3.88], "Hf220": [4.42, -0.71, 5.64], "Hf206": [1.94, -2.72, 7.26], "O194": [2.58, -4.37, 6.19], "O237": [3.86, -2.08, 6.99], "O234": [4.96, -5.1, 4.74], "Hf223": [5.17, -2.28, 8.57]}}, "higher_forms_without_the_electronic_search": {"HSE06": [{"eV_higher": 0.27, "net_spin_moment_mu_B": 1, "new_bonds_angstrom": {"Si101–O238": 1.65, "Hf135–O191": 2.51, "Hf138–O238": 2.49, "Hf148–O221": 2.29, "Hf148–O226": 2.23, "O162–Hf205": 2.23, "Hf223–O237": 2.05, "Hf224–O238": 2.22}, "broken_bonds_angstrom": {"Si95–Si101": 3.37, "O109–Hf138": 3.62, "Hf135–O237": 3.85, "Hf148–O162": 3.61, "Hf148–O189": 3.02, "Hf166–O177": 3.37, "Hf205–O237": 3.65, "Hf220–O221": 3.09}}], "r²SCAN": [{"eV_higher": 0.27, "net_spin_moment_mu_B": 1, "new_bonds_angstrom": {"Si101–O238": 1.65, "Hf135–O191": 2.46, "Hf138–O238": 2.45, "Hf148–O221": 2.27, "Hf148–O226": 2.23, "O162–Hf205": 2.23, "Hf223–O237": 2.05, "Hf224–O238": 2.23}, "broken_bonds_angstrom": {"Si95–Si101": 3.35, "O109–Hf138": 3.58, "Hf135–O237": 3.88, "Hf148–O162": 3.61, "Hf148–O189": 3.0, "Hf166–O177": 3.35, "Hf205–O237": 3.67, "Hf220–O221": 3.09}}]}}, {"charge": "−2", "formation_energy_eV": {"r²SCAN": -1.65}, "in_HSE06": {"net_spin_moment_mu_B": 0, "atoms": [{"atom": "O238", "bonds_angstrom": {"Hf224": 2.096, "Hf141": 2.157, "Hf138": 2.17}, "bond_angles_degrees": [98.5, 100.6, 110.0], "iao_charge": -0.81}, {"atom": "O109", "bonds_angstrom": {"Si98": 1.598, "Hf141": 2.008}, "bond_angles_degrees": [140.5], "iao_charge": -0.85, "iao_charge_in_the_clean_stack": -0.85}, {"atom": "Hf138", "bonds_angstrom": {"O177": 1.968, "O144": 2.045, "O226": 2.139, "O238": 2.17, "O200": 2.212, "O189": 2.235}, "iao_charge": 1.55, "iao_charge_in_the_clean_stack": 1.54}, {"atom": "O123", "bonds_angstrom": {"Si5": 1.629, "Hf169": 2.068}, "bond_angles_degrees": [139.9], "iao_charge": -0.87, "iao_charge_in_the_clean_stack": -0.88}, {"atom": "Hf211", "bonds_angstrom": {"O184": 1.963, "O181": 1.992, "O175": 2.041, "O202": 2.063, "O131": 2.115}, "iao_charge": 1.52, "iao_charge_in_the_clean_stack": 1.56}, {"atom": "Hf135", "bonds_angstrom": {"O193": 1.895, "O194": 2.078, "O234": 2.096, "O132": 2.177, "O229": 2.246, "O191": 2.437, "O178": 2.504}, "iao_charge": 1.53, "iao_charge_in_the_clean_stack": 1.6}, {"atom": "O237", "bonds_angstrom": {"Hf220": 2.012, "Hf206": 2.026, "Hf223": 2.047}, "bond_angles_degrees": [113.3, 120.0, 124.7], "iao_charge": -0.72, "iao_charge_in_the_clean_stack": -0.8}, {"atom": "O214", "bonds_angstrom": {"Hf163": 2.038, "Hf136": 2.076, "Hf182": 2.085}, "bond_angles_degrees": [106.7, 114.1, 136.5], "iao_charge": -0.75}], "new_bonds_angstrom": {"O128–Hf217": 2.65, "Hf135–O191": 2.44, "Hf138–O238": 2.17, "Hf141–O238": 2.16, "Hf148–O221": 2.34, "Hf148–O226": 2.28, "O162–Hf205": 2.25, "Hf223–O237": 2.05, "Hf224–O238": 2.1}, "broken_bonds_angstrom": {"O109–Hf138": 3.52, "O123–Hf211": 3.03, "Hf135–O237": 3.76, "Hf138–O214": 2.84, "Hf148–O162": 3.61, "Hf148–O189": 2.9, "Hf166–O177": 3.34, "Hf205–O237": 3.53, "Hf220–O221": 3.06}, "largest_move_of_a_host_atom_angstrom": {"beyond": 1.27}, "included_correction_for_periodic_images_eV": 0.06, "near_atoms_angstrom": {"O238": [0.57, -0.92, 0.36], "O109": [-1.25, 0.43, -0.83], "Hf141": [-1.55, -0.82, 0.72], "Si98": [-0.08, 0.92, -1.81], "Hf138": [1.27, 0.7, 1.61], "O105": [1.06, 1.9, -1.04], "O189": [-0.69, -0.06, 2.36], "O144": [0.06, 2.32, 1.91], "Hf224": [0.96, -2.76, 1.28], "Si90": [1.11, -2.93], "O164": [-1.04, -2.92, 0.97], "O226": [1.93, -1.18, 2.37], "O227": [-3.05, 0.56, 1.21], "O108": [-3.0, -1.82, -0.57], "O177": [3.14, 1.17, 1.19], "Si101": [2.74, -2.08, -1.71], "O112": [2.34, -3.03, -0.42], "O200": [1.31, 0.71, 3.82], "O214": [2.26, 3.06, 2.84], "O132": [2.74, -3.53, 2.2], "Hf182": [0.64, 4.34, 2.53], "Hf163": [4.09, 2.76, 1.99], "Hf136": [2.35, 2.26, 4.75], "O229": [2.96, -2.19, 4.54], "O191": [3.84, 5.02, 2.37], "Hf135": [3.07, -4.4, 4.16], "O193": [-5.42, 3.89], "O178": [5.14, -3.23, 3.37], "Hf220": [4.42, -0.74, 5.64], "Hf206": [1.94, -2.78, 7.22], "O194": [2.59, -4.41, 6.18], "O237": [3.83, -2.08, 7.02], "O234": [4.95, -5.14, 4.75], "O184": [0.28, -3.7, 8.2], "O131": [1.66, -1.79, 9.27], "Hf223": [5.17, -2.29, 8.56], "O175": [-1.37, -1.98, 10.03], "Hf211": [0.28, -3.18, 10.09], "Hf169": [2.84, 10.62], "O202": [-1.12, -4.65, 10.4], "O181": [1.67, -4.34, 10.91], "O123": [1.94, -1.88, 12.27], "Si5": [2.34, -2.69, 13.62]}}, "higher_forms_without_the_electronic_search": {"HSE06": [{"eV_higher": 0.06, "net_spin_moment_mu_B": 0, "new_bonds_angstrom": {"Si98–O238": 1.77, "O128–Hf217": 2.61, "Hf135–O191": 2.64, "Hf138–O238": 2.12, "Hf141–O238": 2.17, "Hf148–O221": 2.78, "Hf148–O226": 2.41, "O162–Hf205": 2.3, "Hf223–O237": 2.07}, "broken_bonds_angstrom": {"O109–Hf138": 4.0, "O123–Hf211": 3.12, "Hf135–O237": 3.52, "Hf148–O162": 3.49, "Hf166–O177": 3.12, "Hf205–O237": 3.37, "Hf220–O221": 3.03}}], "r²SCAN": [{"eV_higher": 0.08, "net_spin_moment_mu_B": 0, "new_bonds_angstrom": {"Si98–O238": 1.78, "O128–Hf217": 2.56, "Hf135–O191": 2.53, "Hf138–O238": 2.13, "Hf141–O238": 2.19, "Hf148–O221": 2.65, "Hf148–O226": 2.43, "O162–Hf205": 2.3, "Hf223–O237": 2.07}, "broken_bonds_angstrom": {"O109–Hf138": 3.98, "O123–Hf211": 3.01, "Hf135–O237": 3.56, "Hf148–O162": 3.5, "Hf166–O177": 3.16, "Hf205–O237": 3.37, "Hf220–O221": 3.0}}, {"eV_higher": 0.38, "net_spin_moment_mu_B": 0, "new_bonds_angstrom": {"Si101–O238": 1.71, "Hf135–O191": 2.42, "Hf138–O238": 2.47, "Hf148–O221": 2.31, "Hf148–O226": 2.22, "O162–Hf205": 2.24, "Hf223–O237": 2.05, "Hf224–O238": 2.17}, "broken_bonds_angstrom": {"Si95–Si101": 2.91, "O109–Hf138": 3.49, "Hf135–O237": 3.88, "Hf148–O162": 3.61, "Hf148–O189": 2.96, "Hf166–O177": 3.33, "Hf205–O237": 3.65, "Hf220–O221": 3.09}}, {"net_spin_moment_mu_B": 0, "new_bonds_angstrom": {"Si102–O238": 1.69, "Si103–O238": 1.89, "Hf138–O238": 2.37}, "broken_bonds_angstrom": {"Si94–Si102": 3.29, "O105–Hf138": 3.23}}]}}], "to_add_to_HSE06's_formation_energies_eV": {"with O from amorphous HfO₂ that is in equilibrium with the element Hf": 5.2}, "charges_tried_and_not_held": {"HSE06": {"+1": "a hole lay in the stack's own filled states, wholly or in part"}, "r²SCAN": {"+1": "a hole lay in the stack's own filled states, wholly or in part"}}, "agreement_of_the_functionals": {"formation_energies_of_one_sign": "3 of 3"}, "run_times": ["r²SCAN relaxation in our DFT code (237 atoms): 120 s on 16 vCPUs (AMD EPYC).", "search of the defect's forms with the learned potential PET-MAD, 2 runs (238 atoms): 392 to 456 s each on 16 vCPUs (AMD EPYC, Intel Xeon).", "r²SCAN single point with a search for lower states in our DFT code (237 atoms): 243 s on 16 vCPUs (AMD EPYC).", "r²SCAN rough single points on the proposed forms in our DFT code, 4 runs (238 atoms): 194 to 224 s each on 16 vCPUs (AMD EPYC 9755).", "r²SCAN relaxation in our DFT code, 24 runs (237 to 238 atoms): 13 to 29 s each on one H100.", "relaxations with a learned potential, and not DFT, 10 runs (238 atoms): 6 to 15 s each on one shared H100.", "r²SCAN single point with a search for lower states in our DFT code, 6 runs (238 atoms): 16 to 24 s each on one H100.", "HSE06 relaxation in our DFT code (237 atoms): 712 s on 16 vCPUs (AMD EPYC).", "HSE06 single point with a search for lower states in our DFT code (237 atoms): 1,194 s on 32 vCPUs (AMD EPYC).", "HSE06 relaxation in our DFT code, 11 runs (238 to 475 atoms): 22 to 131 s each on one H100.", "HSE06 single point with a search for lower states in our DFT code, 6 runs (238 atoms): 56 to 69 s each on one H100.", "HISS single point with a search for lower states in our DFT code, 3 runs (238 atoms): 82 to 88 s each on one H100.", "HISS single point with a search for lower states in our DFT code (237 atoms): 1,365 s on 32 vCPUs (AMD EPYC).", "TASK single point with a search for lower states in our DFT code, 3 runs (238 atoms): 16 to 21 s each on one H100.", "TASK single point with a search for lower states in our DFT code (237 atoms): 240 s on 16 vCPUs (AMD EPYC).", "HSE06 relaxation in our DFT code (474 atoms): 61 s on one H200."]}